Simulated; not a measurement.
{"formula": "SrPdBr4", "space_group": "I-4m2", "property": "relaxed structure and formation energy", "method": {"name": "r²SCAN+rVV10", "program": "dft"}, "notes": ["A learned potential took the relaxation's first steps, and DFT finished it. No distortion of lower symmetry was looked for, except any that an order of spins or orbitals brings, so the crystal may be unstable against one.", "The hull is built from a list of measured and predicted phases of these elements, in the same method. Most of those were relaxed by a learned potential and then loosely by DFT, which in a few left the potential's cell as it was.", "In our tests the cohesive energies of 22 transition metals missed by 0.4 eV per atom on average, and a compound carries its elements' errors in proportion.", "Our list of phases has no other structure of this formula, so none was compared.", "In our tests on compounds of Rh, Ir, Pd, Pt or Au with oxygen or a halogen, the gap in r²SCAN+rVV10 was typically 30 to 50% narrower than HSE06's, which may itself be too wide."], "structure": {"cell": {"a": 7.159, "c": 7.584}, "sites": [["Sr", "2a", 0, 0, 0], ["Pd", "2c", 0, 0.5, 0.25], ["Br", "8h", 0.2416, 0.7416, 0.25]], "relaxed_in": "r²SCAN+rVV10", "before_relaxation": {"source": "a calculated one from the Alexandria database", "space_group": "I-4m2", "cell": {"a": 7.297, "c": 7.788}, "sites": [["Sr", "2a", 0, 0, 0], ["Pd", "2c", 0, 0.5, 0.25], ["Br", "8h", 0.2388, 0.7388, 0.25]]}}, "values": {"formation_energy_eV_per_atom": -1.334, "energy_above_hull_meV_per_atom": 78, "cohesive_energy_eV_per_atom": 3.39, "band_gap_eV": 1.14, "gap_is_direct": false, "least_direct_gap_eV": 1.21, "density_g_per_cm3": 4.39, "volume_Å3_per_atom": 32.39, "magnetic_order": "none", "dimensions_of_bonding": 3, "is_polar": false, "nearest_neighbours_Å": {"Pd–Br": 2.45, "Sr–Br": 3.16}, "neighbours": {"Sr": "8 Br at 3.16 Å [SrBr₈ cube]", "Pd": "4 Br at 2.45 Å [PdBr₄ square]", "Br": "1 Pd at 2.45 Å and 2 Sr at 3.16 Å"}, "lowest_mixture_of_other_formulas": [{"formula": "PdBr2", "space_group": "P2_1/c", "share_of_atoms": 0.5, "formation_energy_eV_per_atom": -0.4, "structure_is_by_analogy": true}, {"formula": "SrBr2", "space_group": "P4/n", "share_of_atoms": 0.5, "formation_energy_eV_per_atom": -2.424, "structure_is_from": "the Materials Project"}], "energy_above_that_mixture_meV_per_atom": 78}, "notes_on_the_results": {"notes": ["Through its 8 Br, Sr shares edges with 4 Pd, and corners with 8 Sr. Through its 4 Br, Pd shares edges with 4 Sr.", "The formation energy is relative to fcc Sr (ferromagnetic in r²SCAN+rVV10, unlike the real metal; the moments lower that metal by about 8 meV per Sr atom), fcc Pd (ferromagnetic in r²SCAN+rVV10, unlike the real metal; the moments lower that metal by about 10 meV per Pd atom) and solid Br₂.", "No moments survive from a start with parallel spins.", "The band gap is indirect, from the zone-boundary point k = (0, 0, 1) to the zone-boundary point k = (0.5, 0.5, 0.5). The least direct gap lies at the zone-boundary point k = (0.5, 0.5, 0). Here k is in the reciprocal axes of the conventional cell."], "on_the_method": {"known_error": "On compounds with a large volume per atom in our tests, it missed measured formation enthalpies by 0.06 eV per atom and volumes by 1.7% on average. Its competing phases and elements may have used any of our builds. Put on one zero, their energies agreed within 0.13 meV per atom in nine of ten, but about one magnetic run in fifty ended in another state."}}, "run_times": {"relaxation_and_ground_state": ["The learned potential PET-MAD, first guess at the structure, which DFT may not use (6 atoms): 16 s on 4 vCPUs (AMD EPYC).", "r²SCAN+rVV10 single point, 2 runs (6 atoms): 14 s (192 k-points) and 16 s (75 k-points, spin-polarised) on 4 vCPUs (Intel Xeon).", "r²SCAN+rVV10 relaxation (6 atoms, 75 k-points, 5 steps): 16 s on 4 vCPUs (Intel Xeon).", "r²SCAN+rVV10 single point with band energies, 2 runs (6 atoms, 75 k-points): 10 s (bands at 11 k-points) and 18 s (bands at 37 k-points) on 4 vCPUs (Intel Xeon).", "Together these used 6.0 vCPU-minutes."]}}